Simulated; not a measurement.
{"formula": "RbScAu2Sb2", "space_group": "P-3m1", "property": "electric field gradients and quadrupole couplings", "method": {"name": "r²SCAN+rVV10", "program": "dft", "known_error": "These runs use's own PAW data, which differ from the ground state's."}, "notes": ["The gradients are for atoms at rest. Vzz is the tensor's principal value of largest size. A coupling is the size of eQVzz/h, for the isotope's tabulated quadrupole moment Q (Stone, IAEA, INDC(NDS)-0833, 2021).", "Spin–orbit coupling is left out, which can move the gradients at and beside Au and Sb. In our tests it moved some heavy elements' by next to nothing, and Bi's in Bi₂Se₃ by over half."], "caution": "Some of these results are doubtful; see the notes after them.", "structure": {"cell": {"a": 4.554, "c": 9.119}, "sites": [["Rb", "1a", 0, 0, 0], ["Sc", "1b", 0, 0, 0.5], ["Au", "2d", "1/3", "2/3", 0.3511], ["Sb", "2d", "1/3", "2/3", 0.7189]], "relaxed_in": "r²SCAN+rVV10", "starting_structure": "a calculated one from the Alexandria database"}, "values": {"sites": {"Rb": {"Vzz_1e21_V_per_m2": -1.43, "asymmetry": 0.0, "isotope": "87Rb", "quadrupole_coupling_size_MHz": 4.63, "highest_NQR_line_MHz": 2.31}, "Sc": {"Vzz_1e21_V_per_m2": 1.34, "asymmetry": 0.0, "isotope": "45Sc", "quadrupole_coupling_size_MHz": 7.14, "highest_NQR_line_MHz": 1.53}, "Au": {"Vzz_1e21_V_per_m2": 31.0, "asymmetry": 0.0, "Vzz_axis": "along c", "isotope": "197Au", "quadrupole_coupling_size_MHz": 410, "highest_NQR_line_MHz": 205}, "Sb": {"Vzz_1e21_V_per_m2": -15.3, "asymmetry": 0.0, "isotope": "121Sb", "quadrupole_coupling_size_MHz": 201, "highest_NQR_line_MHz": 60.2}}}, "ground_state": {"method": "r²SCAN+rVV10", "program": "dft", "energy_above_hull_meV_per_atom": 0, "magnetic_order": "none"}, "notes_on_the_results": {"notes": ["By Löwdin's projections in the DFT code, Au's d orbitals hold 9.67 electrons, and dxy + dx²−y² − (dxz + dyz)/2 − dz² is −0.10, with z along the axis of Vzz. These counts move charge from anions to cations, so they compare only between sites with like neighbours, and to about 0.03 electron. A positive imbalance makes Vzz more positive, but uneven p orbitals, which aren't counted, often outweigh it.", "The gradient at Au is less sure than the known error says. Those of linear gold(I) were 11 to 38% too small, and those of square-planar gold(III) up to 1.9 mm/s off, most of all where the measured one is near zero.", "At Rb, Sc and Sb, a coarser mesh of k-points may change the gradient by up to a quarter, or by 0.04 × 10²¹ V/m² where it is small."]}, "run_times": {"this_property": ["r²SCAN+rVV10 single point with electric field gradients (6 atoms, 2,916 k-points): 2.1 min on 4 vCPUs (Intel Xeon).", "r²SCAN+rVV10 single point with electric field gradients on a coarser k-mesh as a check (6 atoms, 1,344 k-points): 28 s on 4 vCPUs (Intel Xeon).", "r²SCAN+rVV10 single point (6 atoms, 576 k-points): 26 s on 4 vCPUs (Intel Xeon).", "Together these used 12 vCPU-minutes."]}}